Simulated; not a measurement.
{"formula": "Sr2CrTaO6", "space_group": "Fm-3m", "property": "Bader charges", "method": {"name": "r²SCAN+U (U = 1 eV on Cr), with Bader's analysis of the density", "program": "our DFT code", "known_error": "In our tests on over 100 crystals, our DFT code's and VASP's mean charges of an element differed by 0.01 e in the median, and by about 0.3 e at most, in perchlorates, where our DFT code's match a calculation with all the electrons."}, "notes": ["A Bader charge is not an oxidation state: in a salt it's usually smaller, and in an alloy it also counts how the atoms share the space.", "Our own script averages the atoms' charges, and gives any maximum of the density on a bond between two like atoms of a non-metal or metalloid to those atoms.", "The values leave out spin–orbit coupling.", "The remaining notes are on the crystal's structure and ground state.", "In our tests on oxides, the gap in r²SCAN with a U missed measured ones by 0.5 eV on average, and was about as often too wide as too narrow.", "r²SCAN+U can choose the wrong magnetic order, or give one to a crystal that really has none."], "structure": {"cell": {"a": 7.895}, "sites": [["Sr", "8c", 0.25, 0.25, 0.25], ["Cr", "4a", 0, 0, 0], ["Ta", "4b", 0.5, 0.5, 0.5], ["O", "24e", 0.25, 0, 0]], "relaxed_in": "r²SCAN+U (U = 1 eV on Cr)", "starting_structure": "a calculated one from the Materials Project"}, "values": {"mean_charges_e": {"Sr": 1.64, "Cr": 1.91, "Ta": 2.96, "O": -1.36}, "mean_basin_volumes_Å3": {"Sr": 15.8, "Cr": 7.4, "Ta": 8.7, "O": 12.6}}, "ground_state": {"method": "r²SCAN+U", "program": "our DFT code", "energy_above_hull_meV_per_atom": 0, "magnetic_order": "antiferromagnetic"}, "run_times": {"this_property": ["Our DFT code, r²SCAN+U single point with Bader charges (20 atoms, 216 k-points, spin-polarised): 16 s on 16 vCPUs (AMD EPYC)."]}}